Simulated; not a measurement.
{"formula": "HoPO4", "space_group": "I4_1/amd", "property": "the electronic and static permittivities, Born charges and optical vibrations at Γ", "method": {"name": "the dielectric response, starting from the crystal as relaxed in PBE0", "program": "our DFT code", "run_in": "PBE0", "as_run": ["Our DFT code calculated the response to a field and the vibrations at Γ by perturbation theory in PBE0, for the relaxed crystal."], "by_quantity": ["birefringence: PBE0, of the electrons alone, at long wavelengths; in size", "refractive index: PBE0, of the electrons alone, at long wavelengths"], "in_general": "Perturbation theory gives the electronic permittivity and, except in most magnets, the Born charges. Where it can't take the ground state's functional, another stands in. Harmonic vibrations give the ions' part. Against measurements, r²SCAN's electronic permittivity was typically 5% off (HSE06's 2%), at worst 31% high or 66% low, and the top frequency 3%. Across 120 crystals, r²SCAN's static permittivity was typically 4% off below 20, and 21% above. Our DFT code gives the electrons' response and force constants. A repeat uses VASP. Our own scripts take slopes where runs give only forces or Berry phases, impose symmetry and sum rules, find the modes, and apply Gonze and Lee's formulas.", "caveats": ["Our PAW files hold the 4f electrons of Ho in the core, as those of a trivalent ion, so its 4f moments and levels are left out unless a method treats that shell by name."]}, "notes": ["Our DFT code calculated the response to a field and the vibrations at Γ by perturbation theory in PBE0, for the relaxed crystal."], "values": {"electronic_permittivity": 3.01, "static_permittivity": 8.4, "refractive_index": 1.735, "birefringence": 0.095, "lowest_optical_vibration_at_Γ_in_cm⁻¹": 126, "highest_vibration_at_Γ_without_the_longitudinal_shift_in_cm⁻¹": 1077, "highest_vibration_at_Γ_with_the_longitudinal_shift_in_cm⁻¹": 1206}, "structure": {"origin_choice": 2, "cell": {"a": 6.879, "c": 5.984}, "sites": [["Ho", "4a", 0, 0.75, 0.125], ["P", "4b", 0, 0.25, 0.375], ["O", "16h", 0, 0.0754, 0.2145]], "relaxed_in": "PBE0", "starting_structure": "a measured one from the Crystallography Open Database"}, "notes_on_the_results": {"notes": ["Electronic permittivity ε∞, with the ions held: 2.90 in the plane of a and b and 3.23 along c, with a mean of 3.01. Well below the gap and above the vibrations, the mean gives a refractive index of 1.735, and the birefringence is 0.095, with the higher index for a field along c.", "Born charges in e, as means over directions: Ho +3.91, P +3.71 (principal values +3.39, +3.39 and +4.37), O −1.90 (principal values −2.87, −1.79 and −1.05).", "Static permittivity, with the ions free and the cell held: 8.10 in the plane of a and b and 9.13 along c, with a mean of 8.45. Of the 5.44 that the ions add to the mean, 2.68 comes from the vibration at 196 cm⁻¹ (kinetic energy 48% O, 35% Ho and 17% P), 1.59 from that at 266 cm⁻¹ (54% O, 35% Ho and 10% P) and 0.50 from that at 1006 cm⁻¹ (59% O and 41% P). The polar vibrations' mean frequency, weighted by what each adds and taken over inverse squares, is 239 cm⁻¹.", "Optical vibrations at Γ, without the longitudinal shift, run from 126 to 1077 cm⁻¹, and number 33. The lowest one's kinetic energy is 100% O, and the highest one's 60% O and 40% P. With the field that a long polar wave brings, the highest frequency in any direction is 1206 cm⁻¹, and that vibration's kinetic energy is 53% O and 47% P."]}, "run_times": {"this_calculation": ["Our DFT code, PBE0 DFPT Γ-point phonons with their ground state (12 atoms, 4×4×4 k-mesh): 4.3 min on 16 vCPUs (AMD EPYC).", "Our DFT code, PBE0 single point (12 atoms, 3×3×3 k-mesh): 18 s on 16 vCPUs (AMD EPYC).", "Our DFT code, PBE0 DFPT permittivity and Born charges with their ground state (12 atoms, 3×3×3 k-mesh): 2.0 min on 16 vCPUs (Intel Xeon).", "Together these used 1.8 vCPU-hours."]}}